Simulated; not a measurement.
{"formula": "Sr2RhCu3Sn4", "space_group": "P-4m2", "property": "electric field gradients and quadrupole couplings", "method": {"name": "r²SCAN", "program": "dft", "known_error": "In our tests on 74 crystals, 83 quadrupole couplings of various elements lay typically 10% from the measured ones, and within 25% four times in five, though small ones can be far off."}, "notes": ["The gradients are for atoms at rest. Vzz is the tensor's principal value of largest size. A coupling is the size of eQVzz/h, for the isotope's tabulated quadrupole moment Q (Stone, IAEA, INDC(NDS)-0833, 2021). A site's number counts its element's sites in the structure's order.", "Spin–orbit coupling is left out, which can move the gradients at and beside Sn. In our tests it moved some heavy elements' by next to nothing, and Bi's in Bi₂Se₃ by over half."], "caution": "Some of these results are doubtful; see the notes after them.", "structure": {"cell": {"a": 4.541, "c": 10.772}, "sites": [["Sr", "2g", 0, 0.5, 0.2435], ["Rh", "1a", 0, 0, 0], ["Cu", "1b", 0.5, 0.5, 0], ["Cu", "2g", 0, 0.5, 0.6346], ["Sn", "1c", 0.5, 0.5, 0.5], ["Sn", "1d", 0, 0, 0.5], ["Sn", "2g", 0, 0.5, 0.8777]], "relaxed_in": "r²SCAN", "starting_structure": "a calculated one from the Alexandria database"}, "values": {"sites": {"Sr": {"Vzz_1e21_V_per_m2": -0.93, "asymmetry": 0.41, "isotope": "87Sr", "quadrupole_coupling_size_MHz": 6.85, "highest_NQR_line_MHz": 1.13}, "Rh": {"Vzz_1e21_V_per_m2": 0.17, "asymmetry": 0.0}, "Cu1": {"Vzz_1e21_V_per_m2": 1.48, "asymmetry": 0.0, "Vzz_axis": "along c", "isotope": "63Cu", "quadrupole_coupling_size_MHz": 7.86, "highest_NQR_line_MHz": 3.93}, "Cu2": {"Vzz_1e21_V_per_m2": -0.55, "asymmetry": 0.34, "Vzz_axis": "along c (towards a neighbouring Sn)", "isotope": "63Cu", "quadrupole_coupling_size_MHz": 2.92, "highest_NQR_line_MHz": 1.49}, "Sn1": {"Vzz_1e21_V_per_m2": -16.4, "asymmetry": 0.0}, "Sn2": {"Vzz_1e21_V_per_m2": -16.5, "asymmetry": 0.0}, "Sn3": {"Vzz_1e21_V_per_m2": -4.56, "asymmetry": 0.46}}}, "ground_state": {"method": "r²SCAN", "program": "dft", "energy_above_hull_meV_per_atom": 47, "magnetic_order": "none"}, "notes_on_the_results": {"notes": ["By Löwdin's projections, Cu1's d orbitals hold 9.74 electrons, and dxy + dx²−y² − (dxz + dyz)/2 − dz² is −0.01, with z along the axis of Vzz; Cu2's d orbitals hold 9.74 electrons, and dxy + dx²−y² − (dxz + dyz)/2 − dz² is −0.01, with z along the axis of Vzz. These counts move charge from anions to cations, so they compare only between sites with like neighbours, and to about 0.03 electron. A positive imbalance makes Vzz more positive, but uneven p orbitals, which aren't counted, often outweigh it.", "At Sr, Rh, Sn1, Sn2 and Sn3, a coarser mesh of k-points may change the gradient by up to a quarter, or by 0.04 × 10²¹ V/m² where it is small."]}, "run_times": {"this_property": ["r²SCAN single point with electric field gradients (10 atoms, 1,800 k-points): 22 s on 16 vCPUs (AMD EPYC).", "r²SCAN single point with electric field gradients (10 atoms, 784 k-points): 67 s on 4 vCPUs (AMD EPYC).", "r²SCAN single point (10 atoms, 384 k-points): 46 s on 4 vCPUs (AMD EPYC).", "Together these used 13 vCPU-minutes."]}}